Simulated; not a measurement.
{"formula": "Pd4BiAs", "space_group": "C2/c", "property": "optical response and colour of a metal", "method": {"name": "r²SCAN", "program": "dft", "known_error": "In our tests on 21 metals, its reflectance near 633 nm missed the measured one by 4 percentage points in the median, but by 19 to 28 in copper, TiN and AuAl₂, and in an earlier test by 38 in VN."}, "notes": ["The spectrum is that of independent particles, without local fields or spin–orbit coupling. The free electrons' damping isn't calculated, but taken as 0.1 eV. The transitions between bands are smeared by 0.1 eV, and their lifetimes, which would smooth peaks and dips, are left out.", "A reflectance is a flat surface's at normal incidence, and the colour is that of its mirror reflection in daylight. They and ε are means over polarisations. The film is free-standing and has that mean ε, and the sunlight is AM1.5G. The sphere is far smaller than the wavelength, and a value for a range is a mean over photon energy.", "The lowest plasmon is taken as the first energy at which ε₁ rises through zero with an ε₂ under 2, or under 5 if that zero is sharp. The strongest peak of energy loss can lie far higher. Over 8 eV ε₁ often grazes zero, so the plasmon can be many eV wide, and another zero could have counted. Its energy hasn't been tested against measurement."], "values": {"unscreened_plasma_energy_of_free_electrons_eV": 4.48, "least_unscreened_plasma_energy_over_polarisations_eV": 3.31, "polarisation_of_plasmon_and_onset": "in the direction in which the crystal conducts best", "lowest_plasmon_eV": 16.77, "interband_onset_eV": null, "reflectance_percent": {"450 nm": 50, "550 nm": 53, "633 nm": 55, "650 nm": 56}, "permittivity_at_633_nm": {"ε1": -2.6, "ε2": 19}, "interband_ε2": {"0.5 eV": 79, "0.75 eV": 38, "1 eV": 30, "1.25 eV": 23, "1.5 eV": 22, "2 eV": 18, "3 eV": 13, "5 eV": 7.3}, "plasmonic_quality_−ε1/ε2_at_633_nm": 0.14, "colour_CIELAB": {"L*": 78, "a*": 1, "b*": 3, "C*": 3}, "sunlight_absorbed_by_an_opaque_piece_percent": 40, "daylight_through_a_10_nm_film_percent": 26, "width_of_hyperbolic_range_eV": 0.0, "absorption_of_a_small_sphere_in_water_um2_per_um3": {"400 to 700 nm": 17, "700 to 1350 nm": 5.7}, "mean_interband_ε2_from_800_to_2500_nm": 34}, "structure": {"cell": {"a": 16.472, "b": 5.751, "c": 4.613, "beta": 104.87}, "sites": [["Pd", "8f", 0.0993, 0.1446, 0.8422], ["Pd", "8f", 0.1733, 0.3624, 0.4101], ["Bi", "4e", 0, 0.2662, 0.25], ["As", "4c", 0.25, 0.25, 0]], "relaxed_in": "r²SCAN", "starting_structure": "a calculated one from the Alexandria database"}, "ground_state": {"method": "r²SCAN", "program": "dft", "energy_above_hull_meV_per_atom": 66, "magnetic_order": "none"}, "notes_on_the_results": {"notes": ["The free electrons' plasma energy is 4.48 eV (5.2 at 23° from c, 4.7 at 38° from a and 3.3 along b). The plasmon is given for light polarised in the direction in which the crystal conducts best. That polarisation's ε₁ first rises through zero at 10.58 eV, but with an ε₂ of 2.4 that is too damped to count as a plasmon. With such a loss a zero counts only if its width is under a fifth of its energy, and this one's width is 5.45 eV. The lowest zero that is sharp, or has little loss, is the plasmon at 16.77 eV.", "For light polarised in the direction in which the crystal conducts best, the ε₂ of the transitions between bands is already over 1 at 0.3 eV, the lowest energy that is looked at, so no onset is given. A clear window, in which it stays under 1 just above the plasmon, is looked for only where the plasmon lies under 5 eV.", "At 633 nm, depending on the polarisation, the reflectance runs from 53 to 59%, a contrast of 6 points.", "The absorption of a small sphere of it in water has no strong, clear peak between 0.5 and 5 eV, but rises to 70 μm² per μm³ by 5 eV. The sphere's plasmon needs ε₁ near −3.5 and a small ε₂.", "From 3.09 eV to 3.77 eV, ε₁ is negative for one polarisation and positive for another, and that is the widest of several such stretches. But to count as hyperbolic it has to be larger in size than ε₂ in both, and no such range is 0.05 eV wide. Within that stretch it comes nearest at 3.36 eV, where ε is −2.1 + 12i at 3° from a and 1.6 + 11i along b."]}, "run_times": {"this_property": ["r²SCAN single point with independent-particle optics (12 atoms, 320 k-points, 160-point k-mesh for the optics, 208 bands, k·p interpolation between the k-points): 3.0 min on 16 vCPUs (Intel Xeon)."]}}